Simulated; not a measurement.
{"formula": "Ca2RhZn3Ge4", "space_group": "P-4m2", "property": "plasma frequency and Fermi velocity", "method": {"name": "r²SCAN", "program": "The DFT code and BoltzTraP2 26.3.1", "known_error": "In our tests on 28 metals, its plasma frequencies missed the measured ones by 13% in the median and were mostly too high, most of all in the magnets Fe and FeSn, at 1.7 and 2.6 times the measured."}, "notes": ["BoltzTraP2 interpolated the bands from 12816 irreducible k-points. The sums over the Fermi surface are at 300 K, without spin–orbit coupling. The plasma frequency is Drude's, unscreened. All electrons are taken to have one mean free path λ, which isn't calculated. Correlations that make electrons heavier are left out."], "structure": {"cell": {"a": 4.195, "c": 10.611}, "sites": [["Ca", "2g", 0, 0.5, 0.2429], ["Rh", "1a", 0, 0, 0], ["Zn", "1b", 0.5, 0.5, 0], ["Zn", "2g", 0, 0.5, 0.6394], ["Ge", "1c", 0.5, 0.5, 0.5], ["Ge", "1d", 0, 0, 0.5], ["Ge", "2g", 0, 0.5, 0.8699]], "relaxed_in": "r²SCAN", "starting_structure": "a calculated one from the Alexandria database"}, "values": {"plasma_frequency_eV": 5.08, "rms_fermi_velocity_1e5_m_per_s": 7.28, "resistivity_times_mean_free_path_1e-16_ohm_m2": 15.0, "lowest_plasma_frequency_eV": 3.74, "highest_plasma_frequency_eV": 5.63, "resistivity_times_mean_free_path_along_best_axis_1e-16_ohm_m2": 12.7, "resistivity_times_mean_free_path_along_worst_axis_1e-16_ohm_m2": 23.7}, "ground_state": {"method": "r²SCAN", "program": "dft", "energy_above_hull_meV_per_atom": 87, "magnetic_order": "none"}, "notes_on_the_results": {"notes": ["The plasma frequency is 5.63 eV in the ab plane and 3.74 along c, with a root mean square of 5.08. On their own k-mesh, these sums have 0.35 states per eV and atom at the Fermi level.", "The resistivity times λ is 12.7 × 10⁻¹⁶ Ω m² in the ab plane and 23.7 along c, with a harmonic mean of 15.0."]}, "run_times": {"this_property": ["r²SCAN single point with band energies (10 atoms, 256 k-points, bands at 50 k-points): 25 s on 4 vCPUs (AMD EPYC).", "r²SCAN single point with band energies, 18 runs (10 atoms, 256 k-points): from 11 s (bands at 276 k-points) to 91 s (bands at 2,376 k-points) on 16 vCPUs (AMD EPYC), summing to 13 min.", "BoltzTraP2, band interpolation and Boltzmann transport, 5 runs (10 atoms, 4 bands): from 3 s (50 irreducible k-points) to 24 s (1,768 irreducible k-points) on 4 vCPUs (AMD EPYC), summing to 47 s.", "BoltzTraP2, band interpolation and Boltzmann transport, 2 runs (10 atoms, 4 bands): 1.9 min (4,752 irreducible k-points) and 14 min (12,816 irreducible k-points) on 32 vCPUs.", "Together these used 12 vCPU-hours."]}}